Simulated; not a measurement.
{"series": "XPS lines: O in place of N, in a stack of amorphous HfO₂ and amorphous SiO₂ between TiN(001) electrodes with 1.7 more O per nm², by its depth", "what_changes": "its depth. The atom with the hole differs too, as each member says", "about": "These values are gathered from the members' own records, and the series may have further members that aren't given here. A pair of members is compared in the methods that have both. The methods disagree on it if two put it in opposite orders, each by more than any stated margin, and it's otherwise too close to tell if one is within that margin. Signs are counted likewise. A percentage is null where the mean size is within the margin. Agreement between methods doesn't show that they're right.", "quantities": [{"quantity": "the change that the defect makes in an atom's N 1s binding energy, in eV", "methods_and_checks": ["XPS binding energies by ΔSCF in VASP 6.6.1, with plane waves to 420 eV and PAW potentials, in the meta-GGA r²SCAN, the meta-GGA LAK and the GGA PBEsol, each self-consistent. A binding energy is the total energy with one core electron taken from one atom, less the ground state's, with the atoms held. The valence electrons relax about the hole. The hole is spherical and has no spin, and the other core electrons are frozen, so there are no multiplets, spin–orbit splittings, satellites or widths. The structures were relaxed beforehand in our DFT code's r²SCAN. The runs have the one k-point (¼, ¼, 0), 0.2 eV of Gaussian smearing and no spin. The electron goes to the Fermi level, so the cell stays neutral. The hole's periodic images are removed by this study's own model of a Gaussian charge between grounded plates, with the oxide's calculated optical permittivity. The metal's electrons screen the hole, partly on its own atom, whose gain is counted in the bands within about 1 eV of the Fermi level. Holes are made only in the metal and within about 5.5 Å of it, since in so small a cell a further one and its images can pull the oxide's conduction band down to the Fermi level. The defect has the lowest form that a search found near its site, from starts that were built by rule or proposed by learned potentials. It's named as it was built, and its bonds show what it became. Only a few of the added and near atoms have a hole. Most near ones were picked for a bond to an added atom or for the largest change of their potential in our DFT code, so they aren't typical. The Fermi level sets its charge. Its own images are removed by that model too, with the static permittivity and a charge that is fitted to the far atoms' levels. Each binding energy is calculated as a difference from the same line in a gas, and put on an absolute scale by the measured N 1s at 405.56 eV in NH₃ (as given in Huang, J. Chem. Theory Comput., 20, 7990, 2024). A shift uses no measured value. Against measurements, this study's HSE06 values (r²SCAN's at metals) were off on average by 0.32 eV (28.4%) in 55 shifts of atoms at interfaces or defects (with the right sign in 50 of the 51 of 0.3 eV or more), 0.33 eV (12.1%) in 16 shifts between layers (with the right sign in 16 of the 16 of 0.3 eV or more) and 0.42 eV (42% of a typical shift of 1 eV) in 38 lines counted from another element's or from a metal's Fermi level. Our marks are 25% with nine right signs in ten for each of the first two groups, and 0.5 eV for the third. By those, the first misses. Without GeO₂'s values, whose miss led us to change Ge's PAW file, the first group was 0.29 eV (26.6%) off, and the first misses. 49 more measured values have no calculated one. A measured peak's assignment to a bonding is itself often inferred, and some were measured on another shell, as Ga's and Ge's 3d. As a test of the frozen core, HSE06's shifts between gas molecules were set against all-electron ΔSCF in PySCF: N 1s was, on average over 5 shifts, 0.07 eV (2%) off. Each value is one atom's, in one small model, and atoms of one bonding differ by a few tenths of an eV in a glass. The core is frozen but for the hole."], "members": [{"member": "O in place of N (built at N62), 4.2 Å into the electrode from the electrode's outer plane at interface 1: N91, 3.0 Å from the defect's centre, with bonds to six Ti", "r²SCAN": 0.1, "LAK": 0.1, "PBEsol": 0.09}, {"member": "O in place of N (built at N120), in the electrode's outer plane at interface 1: N98, 2.9 Å from the defect's centre, with bonds to six Ti", "r²SCAN": 0.08, "LAK": 0.08, "PBEsol": 0.08}], "agreement": {"margin": 0.1, "all methods": {"on_each_member's_sign": {"agree": 0, "disagree": 0, "too_close_to_tell": 2}, "on_each_pair's_order": {"agree": 0, "disagree": 0, "too_close_to_tell": 1}}, "LAK against r²SCAN": {"on_each_member's_sign": {"agree": 0, "disagree": 0, "too_close_to_tell": 2}, "on_each_pair's_order": {"agree": 0, "disagree": 0, "too_close_to_tell": 1}, "mean_difference": 0.0, "mean_absolute_difference_as_percent_of_the_mean_size": null, "mean_absolute_difference_in_changes_between_members_as_percent_of_their_mean_size": null}, "PBEsol against r²SCAN": {"on_each_member's_sign": {"agree": 0, "disagree": 0, "too_close_to_tell": 2}, "on_each_pair's_order": {"agree": 0, "disagree": 0, "too_close_to_tell": 1}, "mean_difference": -0.005, "mean_absolute_difference_as_percent_of_the_mean_size": null, "mean_absolute_difference_in_changes_between_members_as_percent_of_their_mean_size": null}}}, {"quantity": "the added atom's O 1s binding energy from the Fermi level, in eV", "methods_and_checks": ["XPS binding energies by ΔSCF in VASP 6.6.1, with plane waves to 420 eV and PAW potentials, in the meta-GGA r²SCAN, the meta-GGA LAK and the GGA PBEsol, each self-consistent. A binding energy is the total energy with one core electron taken from one atom, less the ground state's, with the atoms held. The valence electrons relax about the hole. The hole is spherical and has no spin, and the other core electrons are frozen, so there are no multiplets, spin–orbit splittings, satellites or widths. The structures were relaxed beforehand in our DFT code's r²SCAN. The runs have the one k-point (¼, ¼, 0), 0.2 eV of Gaussian smearing and no spin. The electron goes to the Fermi level, so the cell stays neutral. The hole's periodic images are removed by this study's own model of a Gaussian charge between grounded plates, with the oxide's calculated optical permittivity. The metal's electrons screen the hole, partly on its own atom, whose gain is counted in the bands within about 1 eV of the Fermi level. Holes are made only in the metal and within about 5.5 Å of it, since in so small a cell a further one and its images can pull the oxide's conduction band down to the Fermi level. The defect has the lowest form that a search found near its site, from starts that were built by rule or proposed by learned potentials. It's named as it was built, and its bonds show what it became. Only a few of the added and near atoms have a hole. Most near ones were picked for a bond to an added atom or for the largest change of their potential in our DFT code, so they aren't typical. The Fermi level sets its charge. Its own images are removed by that model too, with the static permittivity and a charge that is fitted to the far atoms' levels. Each binding energy is calculated as a difference from the same line in a gas, and put on an absolute scale by the measured O 1s at 539.9 eV in H₂O (as given in Huang, J. Chem. Theory Comput., 20, 7990, 2024). A shift uses no measured value. Against measurements, this study's HSE06 values (r²SCAN's at metals) were off on average by 0.32 eV (28.4%) in 55 shifts of atoms at interfaces or defects (with the right sign in 50 of the 51 of 0.3 eV or more), 0.33 eV (12.1%) in 16 shifts between layers (with the right sign in 16 of the 16 of 0.3 eV or more) and 0.42 eV (42% of a typical shift of 1 eV) in 38 lines counted from another element's or from a metal's Fermi level. Our marks are 25% with nine right signs in ten for each of the first two groups, and 0.5 eV for the third. By those, the first misses. Without GeO₂'s values, whose miss led us to change Ge's PAW file, the first group was 0.29 eV (26.6%) off, and the first misses. 49 more measured values have no calculated one. A measured peak's assignment to a bonding is itself often inferred, and some were measured on another shell, as Ga's and Ge's 3d. Of the shifts in the first two groups, O's 12 were 0.50 eV (32.1%) off. As a test of the frozen core, HSE06's shifts between gas molecules were set against all-electron ΔSCF in PySCF: O 1s was, on average over 15 shifts, 0.02 eV (1%) off. Each value is one atom's, in one small model, and atoms of one bonding differ by a few tenths of an eV in a glass. The core is frozen but for the hole."], "members": [{"member": "O in place of N (built at N62), 4.2 Å into the electrode from the electrode's outer plane at interface 1: O312, added, with bonds to six Ti", "r²SCAN": 531.53, "LAK": 531.53, "PBEsol": 531.57}, {"member": "O in place of N (built at N120), in the electrode's outer plane at interface 1: O312, added, with bonds to five Ti", "r²SCAN": 530.76, "LAK": 530.78, "PBEsol": 530.83}], "agreement": {"margin": 0.1, "all methods": {"on_each_member's_sign": {"agree": 2, "disagree": 0}, "on_each_pair's_order": {"agree": 1, "disagree": 0}}, "LAK against r²SCAN": {"on_each_member's_sign": {"agree": 2, "disagree": 0}, "on_each_pair's_order": {"agree": 1, "disagree": 0}, "mean_difference": 0.01, "mean_absolute_difference_as_percent_of_the_mean_size": 0.0, "mean_absolute_difference_in_changes_between_members_as_percent_of_their_mean_size": 2.6}, "PBEsol against r²SCAN": {"on_each_member's_sign": {"agree": 2, "disagree": 0}, "on_each_pair's_order": {"agree": 1, "disagree": 0}, "mean_difference": 0.055, "mean_absolute_difference_as_percent_of_the_mean_size": 0.0, "mean_absolute_difference_in_changes_between_members_as_percent_of_their_mean_size": 3.9}}}, {"quantity": "the change that the defect makes in an atom's Ti 2p binding energy, in eV", "methods_and_checks": ["XPS binding energies by ΔSCF in VASP 6.6.1, with plane waves to 420 eV and PAW potentials, in the meta-GGA r²SCAN, the meta-GGA LAK and the GGA PBEsol, each self-consistent. A binding energy is the total energy with one core electron taken from one atom, less the ground state's, with the atoms held. The valence electrons relax about the hole. The hole is spherical and has no spin, and the other core electrons are frozen, so there are no multiplets, spin–orbit splittings, satellites or widths. The structures were relaxed beforehand in our DFT code's r²SCAN. The runs have the one k-point (¼, ¼, 0), 0.2 eV of Gaussian smearing and no spin. The electron goes to the Fermi level, so the cell stays neutral. The hole's periodic images are removed by this study's own model of a Gaussian charge between grounded plates, with the oxide's calculated optical permittivity. The metal's electrons screen the hole, partly on its own atom, whose gain is counted in the bands within about 1 eV of the Fermi level. Holes are made only in the metal and within about 5.5 Å of it, since in so small a cell a further one and its images can pull the oxide's conduction band down to the Fermi level. The defect has the lowest form that a search found near its site, from starts that were built by rule or proposed by learned potentials. It's named as it was built, and its bonds show what it became. Only a few of the added and near atoms have a hole. Most near ones were picked for a bond to an added atom or for the largest change of their potential in our DFT code, so they aren't typical. The Fermi level sets its charge. Its own images are removed by that model too, with the static permittivity and a charge that is fitted to the far atoms' levels. Each binding energy is calculated as a difference from the same line in a gas, and put on an absolute scale by the measured Ti 2p₃/₂ at 465.4 eV in TiCl₄ (as given in Kahk, Faraday Discuss., 236, 364, 2022). A shift uses no measured value. Against measurements, this study's HSE06 values (r²SCAN's at metals) were off on average by 0.32 eV (28.4%) in 55 shifts of atoms at interfaces or defects (with the right sign in 50 of the 51 of 0.3 eV or more), 0.33 eV (12.1%) in 16 shifts between layers (with the right sign in 16 of the 16 of 0.3 eV or more) and 0.42 eV (42% of a typical shift of 1 eV) in 38 lines counted from another element's or from a metal's Fermi level. Our marks are 25% with nine right signs in ten for each of the first two groups, and 0.5 eV for the third. By those, the first misses. Without GeO₂'s values, whose miss led us to change Ge's PAW file, the first group was 0.29 eV (26.6%) off, and the first misses. 49 more measured values have no calculated one. A measured peak's assignment to a bonding is itself often inferred, and some were measured on another shell, as Ga's and Ge's 3d. As a test of the frozen core, HSE06's shifts between gas molecules were set against all-electron ΔSCF in PySCF: Ti 2p was, in one shift, 0.29 eV (7%) too large. Each value is one atom's, in one small model, and atoms of one bonding differ by a few tenths of an eV in a glass. The core is frozen but for the hole."], "members": [{"member": "O in place of N (built at N62), 4.2 Å into the electrode from the electrode's outer plane at interface 1: Ti44, bonded to the added O, with bonds to five N and one O", "r²SCAN": -0.01, "LAK": -0.02, "PBEsol": -0.02}, {"member": "O in place of N (built at N120), in the electrode's outer plane at interface 1: Ti100, bonded to the added O, with bonds to five N and one O", "r²SCAN": 0.09, "LAK": 0.08, "PBEsol": 0.1}], "agreement": {"margin": 0.1, "all methods": {"on_each_member's_sign": {"agree": 0, "disagree": 0, "too_close_to_tell": 2}, "on_each_pair's_order": {"agree": 0, "disagree": 0, "too_close_to_tell": 1}}, "LAK against r²SCAN": {"on_each_member's_sign": {"agree": 0, "disagree": 0, "too_close_to_tell": 2}, "on_each_pair's_order": {"agree": 0, "disagree": 0, "too_close_to_tell": 1}, "mean_difference": -0.01, "mean_absolute_difference_as_percent_of_the_mean_size": null, "mean_absolute_difference_in_changes_between_members_as_percent_of_their_mean_size": null}, "PBEsol against r²SCAN": {"on_each_member's_sign": {"agree": 0, "disagree": 0, "too_close_to_tell": 2}, "on_each_pair's_order": {"agree": 0, "disagree": 0, "too_close_to_tell": 1}, "mean_difference": 0.0, "mean_absolute_difference_as_percent_of_the_mean_size": null, "mean_absolute_difference_in_changes_between_members_as_percent_of_their_mean_size": null}}}]}